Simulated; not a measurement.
{"formula": "Mn2AlCr3Se8", "space_group": "R-3m", "property": "band gap", "method": {"name": "HSE06, without phonons or spin–orbit coupling", "program": "dft", "known_error": "In our tests on 44 magnetic insulators of 3d metals, HSE06 missed the measured gap, mostly an edge of absorption, by 0.7 eV on average, and was usually too wide."}, "notes": ["The least direct gap is taken within one spin.", "HSE06's band edges were sought on its k-mesh, at points where the ground state's bands lie at or near their edges, and where its own levels pointed to a narrower gap. So a place that symmetry doesn't fix is usually taken from those bands, and is only rough.", "HSE06 can open a false gap in a magnetic chalcogenide, pnictide or intermetallic compound of V, Cr, Fe, Co or Ni that is really a metal, or make a real gap far too wide: in one of our tests three times the measured one.", "Coordinates of k are in the reciprocal axes of the conventional cell.", "The remaining notes are on the crystal's structure and ground state.", "r²SCAN can choose the wrong magnetic order, or give one to a crystal that really has none."], "caution": "The crystal's structure or ground state is in some doubt; see the notes after the results.", "structure": {"cell": {"a": 7.558, "c": 18.407}, "sites": [["Mn", "6c", 0, 0, 0.3757], ["Al", "3a", 0, 0, 0], ["Cr", "9d", 0.5, 0, 0.5], ["Se", "6c", 0, 0, 0.2395], ["Se", "18h", 0.1523, 0.8477, 0.0868]], "relaxed_in": "r²SCAN", "starting_structure": "a calculated one, made by putting other elements into a structure from the Materials Project or the Crystallography Open Database and relaxing it with the learned potential PET-OMat"}, "values": {"band_gap_eV": 1.14, "gap_type": "indirect", "valence_top_at": "Γ", "conduction_bottom_at": "zone-boundary point k = (0, 0.5, 1)", "least_direct_gap_eV": 1.91, "least_direct_gap_at": "near k = (0, 0.37, 0.88)"}, "ground_state": {"method": "r²SCAN", "program": "dft", "energy_above_hull_meV_per_atom": 7, "band_gap_eV": 0.66, "magnetic_order": "ferromagnetic"}, "notes_on_the_results": {"notes": ["Both edges belong to the majority spin.", "The remaining notes are on the crystal's structure and ground state.", "The gap depends on the magnetic order: on the k-points of the final runs in r²SCAN, an order with opposed spins at +2.7 meV per Mn or Cr atom has a gap about 0.4 eV wider than the given order's."]}, "run_times": {"this_property": ["HSE06 single point with band energies (14 atoms, 3×3×3 k-mesh, bands at 6 k-points, spin-polarised): 45 s on 16 vCPUs (AMD EPYC).", "PBEsol+U single point, 6 runs (14 atoms, 2×2×2 k-mesh, spin-polarised): 5 to 8 s each on 4 vCPUs, summing to 44 s.", "PBEsol+U search for the lowest filling of the orbitals (14 atoms, 2×2×2 k-mesh, spin-polarised, light settings): 33 s on 4 vCPUs (AMD EPYC).", "HSE06 single point with band energies (14 atoms, 3×3×3 k-mesh, bands at 6 k-points, spin-polarised): 2.2 min on 16 vCPUs (AMD EPYC).", "Together these used 52 vCPU-minutes."]}}